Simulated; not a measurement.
{"series": "SiOH*, on the clean faces of conductors", "what_changes": "the face", "about": "These values are gathered from the members' own records, and the series may have further members that aren't given here. A pair of members is compared in the methods that have both. The methods disagree on it if two put it in opposite orders, each by more than any stated margin, and it's otherwise too close to tell if one is within that margin. Signs are counted likewise. A percentage is null where the mean size is within the margin. Agreement between methods doesn't show that they're right.", "quantities": [{"quantity": "the energy of H2O(g) + SiH4(g) → SiOH* + 2.5 H2(g), in eV", "methods_and_checks": ["Plane-wave PAW DFT. rev-vdW-DF2 made the structures and vibrations, from starts that learned potentials proposed, and r²SCAN+rVV10, optB88-vdW and RPBE are single points on those structures. optB88-vdW is close kin to rev-vdW-DF2, so their agreement shows little, and RPBE has no dispersion, so it binds large fragments too weakly. A star marks what is adsorbed. Each fragment is alone in its cell on a clean face, where a film that grows is crowded and rough. Energies are electronic, with no zero-point energy unless they say so. Against 9 binding energies of H, O and small molecules on Ru, Rh and Ir, derived from measurements, the mean absolute error was 0.33 eV (29% of the mean size) in rev-vdW-DF2, 0.49 (43%) in r²SCAN+rVV10, 0.33 (29%) in optB88-vdW and 0.29 (25%) in RPBE. In rev-vdW-DF2, all of them were too strong. RPBE's error is mostly that of NH₃ and two alkanes, which it binds too weakly or not at all. In rev-vdW-DF2, 7 differences between them of over 0.2 eV (0.61 on average) were 25% off, and 100% had the right sign. So rev-vdW-DF2 missed our pass mark (0.2 eV and 25%, with differences under 50% off and 85% right in sign). Trends between faces are barely tested. No measured case had a halogen, a precursor or a large ligand, or was on Mo or a compound."], "members": [{"member": "CsCl-type RuSi(110)", "rev-vdW-DF2": -1.56, "r²SCAN+rVV10": -1.6, "optB88-vdW": -1.45, "RPBE": -1.02}, {"member": "Mo(110)", "rev-vdW-DF2": -2.28, "r²SCAN+rVV10": -2.44, "optB88-vdW": -2.22, "RPBE": -1.82}, {"member": "Mo(111)", "rev-vdW-DF2": -2.7, "r²SCAN+rVV10": -2.92, "optB88-vdW": -2.56, "RPBE": -2.09}, {"member": "Mo(321)", "rev-vdW-DF2": -2.64, "r²SCAN+rVV10": -2.84, "optB88-vdW": -2.51, "RPBE": -1.97}, {"member": "Mo₃Si(110)", "rev-vdW-DF2": -1.37, "r²SCAN+rVV10": -1.41, "optB88-vdW": -1.3, "RPBE": -0.92}, {"member": "Mo₅Si₃(110)", "rev-vdW-DF2": -1.38, "r²SCAN+rVV10": -1.4, "optB88-vdW": -1.34, "RPBE": -0.87}, {"member": "Ru(0001)", "rev-vdW-DF2": -2.55, "r²SCAN+rVV10": -2.73, "optB88-vdW": -2.47, "RPBE": -1.96}, {"member": "Ru(10-11)", "rev-vdW-DF2": -3.28, "r²SCAN+rVV10": -3.52, "optB88-vdW": -3.16, "RPBE": -2.67}, {"member": "Ru(10-15)", "rev-vdW-DF2": -3.31, "r²SCAN+rVV10": -3.56, "optB88-vdW": -3.17, "RPBE": -2.68}, {"member": "W(110)", "rev-vdW-DF2": -2.44, "r²SCAN+rVV10": -2.7, "optB88-vdW": -2.35, "RPBE": -2.0}, {"member": "hexagonal MoSi₂(10-11)", "rev-vdW-DF2": -1.64, "r²SCAN+rVV10": -1.73, "optB88-vdW": -1.51, "RPBE": -1.13}, {"member": "tetragonal MoSi₂(110)", "rev-vdW-DF2": -1.37, "r²SCAN+rVV10": -1.41, "optB88-vdW": -1.31, "RPBE": -0.88}, {"member": "tetragonal MoSi₂(112)", "note": "It moves distant atoms of the slab by up to 0.43 Å, so its energy may include a change of the face itself.", "rev-vdW-DF2": -0.97, "r²SCAN+rVV10": -1.05, "optB88-vdW": -0.85, "RPBE": -0.48}, {"member": "tetragonal WSi₂(112)", "rev-vdW-DF2": -0.96, "r²SCAN+rVV10": -1.08, "optB88-vdW": -0.84, "RPBE": -0.46}], "agreement": {"margin": 0.05, "all methods but RPBE": {"on_each_member's_sign": {"agree": 14, "disagree": 0}, "on_each_pair's_order": {"agree": 83, "disagree": 0, "too_close_to_tell": 8}}, "all methods": {"on_each_member's_sign": {"agree": 14, "disagree": 0}, "on_each_pair's_order": {"agree": 82, "disagree": 0, "too_close_to_tell": 9}}, "r²SCAN+rVV10 against rev-vdW-DF2": {"on_each_member's_sign": {"agree": 14, "disagree": 0}, "on_each_pair's_order": {"agree": 85, "disagree": 0, "too_close_to_tell": 6}, "mean_difference": -0.139, "mean_absolute_difference_as_percent_of_the_mean_size": 6.8, "mean_absolute_difference_in_changes_between_members_as_percent_of_their_mean_size": 10.9}, "optB88-vdW against rev-vdW-DF2": {"on_each_member's_sign": {"agree": 14, "disagree": 0}, "on_each_pair's_order": {"agree": 84, "disagree": 0, "too_close_to_tell": 7}, "mean_difference": 0.101, "mean_absolute_difference_as_percent_of_the_mean_size": 5.0, "mean_absolute_difference_in_changes_between_members_as_percent_of_their_mean_size": 4.1}, "RPBE against rev-vdW-DF2": {"on_each_member's_sign": {"agree": 14, "disagree": 0}, "on_each_pair's_order": {"agree": 83, "disagree": 0, "too_close_to_tell": 8}, "mean_difference": 0.536, "mean_absolute_difference_as_percent_of_the_mean_size": 26.4, "mean_absolute_difference_in_changes_between_members_as_percent_of_their_mean_size": 9.1}}}]}